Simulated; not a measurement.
{"formula": "Ba6AgIn3", "space_group": "P2_1/m", "property": "Bader charges", "method": {"name": "r²SCAN, with Bader's analysis of the density", "program": "our DFT code", "known_error": "In our tests on over 100 crystals, our DFT code's and VASP's mean charges of an element differed by 0.01 e in the median, and by about 0.3 e at most, in perchlorates, where our DFT code's match a calculation with all the electrons."}, "notes": ["Sites are numbered by element in the order of the structure's list, and are given only where an element's atoms differ by 0.05 e or more.", "A Bader charge is not an oxidation state: in a salt it's usually smaller, and in an alloy it also counts how the atoms share the space.", "Our own script averages the atoms' charges, and gives any maximum of the density on a bond between two like atoms of a non-metal or metalloid to those atoms.", "Electrons between the atoms, as in an electride, count as an atom's unless the density has a maximum there."], "values": {"mean_charges_e": {"Ba": 0.98, "Ag": -1.53, "In": -1.44}, "charges_of_unlike_sites_e": {"Ba1": 0.99, "Ba2": 1.05, "Ba3": 0.89, "Ba4": 0.92, "Ba5": 1.0, "Ba6": 1.02, "In1": -1.1, "In2": -1.79, "In3": -1.43}, "mean_basin_volumes_Å3": {"Ba": 34.5, "Ag": 46.1, "In": 49.7}}, "structure": {"cell": {"a": 10.464, "b": 5.911, "c": 14.075, "beta": 112.57}, "sites": [["Ba", "2e", 0.0236, 0.25, 0.4196], ["Ba", "2e", 0.2547, 0.25, 0.9935], ["Ba", "2e", 0.3636, 0.25, 0.3593], ["Ba", "2e", 0.3758, 0.25, 0.6434], ["Ba", "2e", 0.6618, 0.25, 0.1717], ["Ba", "2e", 0.8322, 0.25, 0.8482], ["Ag", "2e", 0.5393, 0.25, 0.9043], ["In", "2e", 0.0618, 0.25, 0.7185], ["In", "2e", 0.7406, 0.25, 0.5321], ["In", "2e", 0.9872, 0.25, 0.147]], "relaxed_in": "r²SCAN", "starting_structure": "a calculated one from the Alexandria database"}, "ground_state": {"method": "r²SCAN", "program": "our DFT code", "energy_above_hull_meV_per_atom": 42, "magnetic_order": "none"}, "run_times": {"this_property": ["Our DFT code, r²SCAN single point with Bader charges (20 atoms, 120 k-points): 66 s on 16 vCPUs (Intel Xeon)."]}}